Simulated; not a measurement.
{"formula": "Rb2CePmS4", "space_group": "P2/m", "property": "refractive index and optical absorption", "method": {"name": "r²SCAN+rVV10 by independent particles, moved to HSE06's gap, without excitons, local fields, phonons or spin–orbit coupling", "program": "our DFT code", "known_error": "We have no test on magnets or with 4f electrons held in the core, and in our tests on 54 other crystals with direct gaps over 1.2 eV, it missed the refractive index measured below the gap by 3% on average."}, "notes": ["Spin–orbit coupling, which is left out, splits a partly filled f shell, and may change the gap and this spectrum markedly.", "The onsets share the error of HSE06's gap. We have no test on such magnets, and in our tests on 44 magnetic insulators of 3d metals HSE06 missed the measured gap by 0.7 eV on average.", "Coordinates of k are in the reciprocal axes of the conventional cell.", "The remaining notes are on the crystal's structure and ground state.", "Pm is calculated as trivalent, with its 4f electrons held in the core, so their moment and levels are left out. Its PAW file is pslibrary's, regenerated with an added f projector that was set by agreement with VASP.", "r²SCAN leaves the 4f electron of trivalent Ce at the Fermi level, which can make an insulator a metal. A partly filled 4f shell has several states in r²SCAN, and a calculation can end in one that is up to 0.1 eV per atom above the lowest.", "Beside the open 4f shell of trivalent Ce, Eu or Yb, the gap in r²SCAN+rVV10 usually opens at the 4f levels, and was 4 to 8 times too narrow in our tests on five oxides.", "r²SCAN+rVV10 can choose the wrong magnetic order, or give one to a crystal that really has none."], "caution": "Some of these results are doubtful; see the notes after them.", "structure": {"cell": {"a": 7.276, "b": 4.2, "c": 7.987, "beta": 107.67}, "sites": [["Rb", "1a", 0, 0, 0], ["Rb", "1e", 0.5, 0.5, 0], ["Ce", "1f", 0, 0.5, 0.5], ["Pm", "1g", 0.5, 0, 0.5], ["S", "2m", 0.236, 0, 0.6993], ["S", "2n", 0.2698, 0.5, 0.3012]], "relaxed_in": "r²SCAN+rVV10", "starting_structure": "a calculated one from the Alexandria database"}, "values": {"refractive_index_at_long_wavelengths": 2.0, "electronic_permittivity": 4.0, "refractive_index_at_589_nm": 2.05, "refractive_index_at_589_nm_by_polarisation": {"perpendicular to the ab plane": 1.99, "along b": 2.09, "along a": 2.09}, "birefringence_at_long_wavelengths": 0.088, "birefringence_at_589_nm": 0.103, "abbe_number": 24, "onset_of_direct_absorption_at_1_per_μm_eV": 3.02, "onset_above_band_gap_eV": 0.16, "onset_of_direct_absorption_at_10_per_μm_eV": 5.34, "direct_absorption_at_589_nm_per_μm": 0, "efficiency_of_an_ideal_solar_cell_0.5_μm_thick_by_direct_absorption_percent": 3.7}, "ground_state": {"method": "r²SCAN+rVV10", "program": "our DFT code", "energy_above_hull_meV_per_atom": 0, "magnetic_order_without_the_4f_moments_of_Pm": "ferromagnetic", "kind_of_order_is_decided_in_this_method": false}, "notes_on_the_results": {"notes": ["Every transition is moved up by 2.18 eV, which makes the least direct gap 2.87 eV, as in HSE06. That is also its band gap.", "The transition across r²SCAN+rVV10's least direct gap, at the zone-boundary point k = (0.5, 0.5, −0.5), is weak: its Kane energy 2|p|²/m is 0.03 eV, as a mean over polarisations. The first transition at that point whose mean Kane energy is 1 eV or more lies 2.34 eV higher.", "Some polarisation reaches 1 per μm at 2.96 eV, but from 4.38 to 5.10 eV none does, and only at 5.21 eV do they all. The first polarisation lies along b and the last at 15° from c, 90° apart. In between, the strongest absorption falls back to 0.44 per μm, at 3.87 eV.", "Up to 10 eV, the mean ε₂, smoothed by 0.1 eV, has peaks of 0.23 at 3.2 eV, 5.4 at 6.2 eV and 7.4 at 8.7 eV.", "Sunlight (AM1.5G) offers 2.6 mA/cm² above the band gap of 2.87 eV, of which a film 500 nm thick on a mirror, with no reflection at its front, absorbs 1.6. With only the radiative loss of a perfect absorber with that gap, a film's efficiency would be 3.7%. That is as uncertain as the absorption near the edge.", "The shift exceeds the gap that it corrects, so the strength of the absorption near the edge is uncertain. Where that absorption is strong, the index is uncertain too, even at long wavelengths. In a magnet one shift for all transitions is crude, and those within an ion's own shell, which colour many such crystals, are missing. The 4f electrons of Pm are held in the core, so every transition from or to them is missing, and the real crystal can absorb light below these onsets. r²SCAN+rVV10 misplaces the f levels of Ce, so the transitions from or to them are unreliable.", "A weaker band lies below the main absorption, and the onset at 1 per μm may be either's.", "The remaining notes are on the crystal's structure and ground state.", "The magnetic order is undecided, since the lowest states are too close to rank with confidence.", "The gap depends on the order: in r²SCAN+rVV10 and on the same k-points, another state, with opposed spins and no net moment, has a gap that is 0.06 eV wider."]}, "run_times": {"this_property": ["Our DFT code, HSE06 single point with band energies (8 atoms, 45 k-points, bands at 7 k-points, spin-polarised): 3.5 min on 16 vCPUs (Intel Xeon).", "Our DFT code, r²SCAN+rVV10 single point with independent-particle optics, 2 runs (8 atoms, 168 k-points, spin-polarised): 92 s (1 k-point for the optics, 31 empty bands) and 4.7 min (59 empty bands, k·p interpolation between the k-points) on 16 vCPUs (Intel Xeon).", "Together these used 2.6 vCPU-hours."]}}